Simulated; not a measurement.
{"material": "amorphous As₄₅S₃₄Se₂₁", "nominal_atomic_percent": {"As": 45.0, "S": 34.0, "Se": 21.0}, "how_its_cells_were_made": "A learned potential (a NEP) cooled 6 melts of about 100 atoms (starting temperature 1200 K) at 0.7 K/ps, under 0.3 GPa, and another, PET-MAD, annealed them. VASP, in r²SCAN+rVV10 without spin, then relaxed each glass's atoms and volume at 0 K. The melts were cooled under a load, which was chosen to bring six trial glasses near their measured densities. So fast a quench leaves more disorder than a real glass has, and the composition may really crystallise or unmix.", "cell": "Number 4 of 6. One cell's values scatter about the glass's.", "atoms_in_the_cell": {"As": 46, "S": 35, "Se": 21}, "structure": {"method": "A learned potential's quench, last relaxed in r²SCAN+rVV10 by our DFT code.", "cubic_cell_side_angstrom": 14.008, "positions_angstrom": {"As": [[9.01, 5.44, 10.92], [2.16, 14.01, 13.59], [8.33, 13.87, 13.2], [4.33, 6.24, 12.64], [9.81, 13.8, 8.23], [3.07, 12.69, 1.54], [4.61, 9.05, 5.45], [2.24, 2.73, 1.8], [11.5, 5.9, 6.2], [6.82, 0.98, 7.91], [6.02, 13.31, 10.71], [7.02, 9.64, 9.66], [9.61, 0.2, 2.35], [0.52, 6.88, 7.25], [5.08, 3.14, 4.29], [5.86, 5.93, 10.75], [11.08, 6.54, 2.79], [11.85, 10.64, 11.95], [3.55, 5.43, 7.93], [0.74, 1.3, 8.82], [10.78, 9.73, 1.09], [13.31, 11.92, 8.96], [8.41, 4.12, 4.4], [2.14, 10.81, 0.11], [3.53, 8.82, 8.9], [9.34, 8.03, 3.84], [9.49, 5.61, 1.13], [0.78, 2.47, 12.06], [12.33, 12.32, 6.67], [13.01, 8.49, 9.74], [1.62, 5.87, 2.63], [3.75, 10.66, 3.66], [11.84, 1.58, 10.4], [5.48, 0.96, 1.09], [13.0, 0.89, 3.87], [3.88, 8.08, 1.22], [13.32, 7.1, 5.0], [12.32, 3.75, 2.47], [0.18, 11.12, 2.92], [12.21, 9.19, 5.79], [6.72, 12.17, 5.78], [11.96, 4.4, 12.51], [7.47, 4.51, 8.04], [8.16, 12.1, 2.57], [9.99, 11.53, 7.2], [3.54, 0.94, 6.81]], "S": [[10.29, 13.67, 0.26], [7.91, 11.51, 10.24], [2.35, 12.13, 12.3], [2.28, 6.16, 6.1], [1.82, 9.52, 3.34], [2.25, 1.95, 10.42], [10.17, 9.49, 12.94], [8.93, 12.65, 5.49], [5.65, 7.54, 13.95], [13.2, 1.73, 1.77], [7.14, 2.23, 4.22], [11.74, 0.47, 7.21], [8.53, 2.62, 7.53], [10.98, 6.28, 11.62], [6.32, 12.88, 3.66], [7.65, 7.26, 11.43], [10.38, 3.52, 1.28], [5.09, 2.45, 7.49], [13.57, 9.14, 11.86], [1.42, 13.02, 3.05], [13.95, 11.11, 0.69], [13.32, 0.72, 11.89], [1.74, 2.29, 7.03], [10.88, 7.96, 7.14], [12.19, 7.9, 1.44], [5.62, 4.43, 12.46], [4.89, 13.15, 8.92], [10.74, 9.78, 4.17], [9.3, 5.71, 8.68], [2.22, 5.92, 9.52], [7.18, 1.17, 10.15], [13.57, 4.05, 10.91], [5.11, 9.76, 2.06], [1.62, 4.59, 0.69], [0.26, 9.92, 8.46]], "Se": [[1.38, 13.03, 8.35], [6.93, 9.77, 5.54], [4.18, 1.21, 13.06], [11.47, 13.08, 3.4], [7.16, 5.57, 5.87], [3.82, 1.09, 4.37], [8.66, 8.77, 1.67], [5.21, 7.41, 7.98], [13.09, 4.97, 7.71], [10.6, 13.53, 10.51], [11.6, 2.75, 4.55], [7.52, 1.91, 0.28], [10.32, 2.72, 11.89], [4.89, 9.95, 10.6], [7.01, 12.26, 0.42], [3.96, 6.42, 2.98], [4.76, 3.29, 1.81], [7.53, 5.43, 2.55], [3.53, 10.43, 7.04], [10.98, 9.82, 9.82], [1.78, 3.82, 3.91]]}}, "density": {"method": "The volume that VASP's r²SCAN+rVV10 gave after the learned potential's quench.", "known_error": "It was about 4% under the measured density in 32 chalcogenide glasses and films.", "g_per_cm3": 3.76}, "thermal_conductivity": {"method": "Calculated by the harmonic theory of Allen and Feldman, in r²SCAN+rVV10 without spin, by our plane-wave PAW DFT code. That relaxed the cell's atoms again at its volume, to 0.003 eV/Å, and found its force constants by perturbation theory, at 300 eV and Γ. They were interpolated to 4×4×4 wavevectors, with the long-ranged forces of the Born charges. A mode's diffusivity sums its couplings to the others by the heat flux, and we gave that sum's delta function a Gaussian's standard deviation of 0.49 meV, which is four spacings of the lower half of the modes. The modes have Bose–Einstein statistics, and the structure is frozen at every temperature. Anharmonicity, the long free paths of sound waves, any electrons' heat and a film's interfaces are left out.", "known_error": "It usually reads low, and it failed its check on changes. For about 35 chalcogenide glasses and films at room temperature, it gave a median of about 0.75 of the measured value, and 0.6 to 1.15 for eight in ten. Most bulk selenides read about 0.7, as did Ge₂Sb₂Te₅, the best-measured film, while one laboratory's films and two Te-rich glasses mostly read high. It followed the changes among bulk Ge–Ga–Se glasses, but among like tellurides it did worse than assuming none. Other temperatures are unchecked, and many such glasses soften or crystallise below 600 K.", "at_300_k_w_per_m_k": 0.154, "along_x_y_and_z_at_300_k_w_per_m_k": [0.148, 0.152, 0.163], "by_temperature_w_per_m_k": {"100 K": 0.137, "150 K": 0.146, "200 K": 0.15, "250 K": 0.153, "300 K": 0.154, "400 K": 0.156, "500 K": 0.156, "600 K": 0.157}}, "dielectric_response": {"method": "Perturbation theory in r²SCAN+rVV10 by our DFT code, on one shifted k-point, with the ions' part from the harmonic modes at Γ. One soft mode can dominate that part in a cell.", "known_error": "These weren't checked against measurements, and defect levels in a quenched cell's gap can inflate them. In 99 chalcogenide cells the electronic constant was a median 6% above that of a method in VASP, and the static one 9%.", "electronic_dielectric_constant": 7.66, "static_dielectric_constant": 14.6, "mean_born_charges_e": {"As": 1.6, "S": -1.43, "Se": -1.12}}, "run_times": ["r²SCAN+rVV10 relaxation, perturbation theory with a field and Allen–Feldman sums in our DFT code (102 atoms): 794 s on 16 vCPUs (AMD EPYC)."]}